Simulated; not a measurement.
{"series": "Guests put into the same voids of amorphous Ni₆₀Nb₄₀, in which only the guest changes", "guest": "Y", "host": "amorphous Ni₆₀Nb₄₀", "what": "One extra Y atom, put in turn into each cell's roomiest void and the roomiest that lies 4.5 Å or more from that, and the lowest way that was found out of the place in which it comes to rest. That can be the site of a host atom, which it has pushed away. These are single hops, often uphill or with neighbours moving too, and not a path across the film.", "method": "Plane-wave PAW DFT in our DFT code, in neutral cells at the host's own lattice, with a Gaussian smearing of 0.1 eV and no vibrational terms. r²SCAN relaxed the atoms to about 0.025 eV/Å, and ran climbing-image elastic bands to 0.06, at the one k-point (¼, ¼, ¼) and without the program's default test that a top has only one unstable direction. Its energies are single points with a search for lower electronic states, on a shifted 2×2×2 mesh, with a smooth cutoff centred on 510 eV, and are extrapolated to no smearing. PBEsol and RPBE have the same structures, scaled to the host's volume in that functional, with no relaxation or search of their own, so a very low barrier can come out negative. They start from r²SCAN's state, or for a foreign guest from V to Ni afresh, with a moment on it.", "search": "The learned potential PET-MAD-S 1.6 let the guest fall, up to six times, to any lower state that it found within 2 Å or behind a barrier under 0.3 eV. It then pulled it in up to 16 directions until it rested in a well 2 Å or more away, and relaxed up to six of those paths. r²SCAN ran up to four of the lowest. From r²SCAN's start, another learned potential then made bands to up to 32 points around the guest, and r²SCAN ran up to three of the lowest. Where r²SCAN met a lower start, both searches proposed again from there, for up to six rounds in all. r²SCAN's lowest band from the last start that moves the guest 1.8 Å or more is given, with any that ends in a well preferred.", "definitions": "The solution energy is the cell's with the guest, less the host's and that of an atom of the guest's element. Where the host relaxed to a lower state once the guest was taken out, that state is the reference (host_settled_by_eV). The barrier is the path's top over its start, and the top over the element is the sum of those two. Any settling of the glass along the path counts in its top and end. An element's reference is its crystal, relaxed in each functional: hexagonal close-packed Y (μB an atom: 0.7 in r²SCAN, though the real metal is no magnet). A rate is (kT/h) exp(−barrier/kT), with that prefactor assumed, for a guest that is already at the start. It ignores the hop back, and so is no rate of diffusion. Neighbours lie within 0.45 Å of the sum of the two covalent radii. Charges and volumes are Bader's, and are null where the program warned of unstable basins at or beside the guest, and for Be, whose charges proved erratic. Moments are Hirshfeld's, and in a host that is otherwise no magnet a small one on the cell alone may be an artefact. atoms_near lists those within 3.6 Å of the guest, by their x, y and z from it in Å. band is at the one k-point, and gives each image's distance of the guest from its start in Å, and its energy in eV. Of the other bands, an unfinished one was usually stopped as too high, so its top is no saddle, and one to no well ends under 0.05 eV below its top. band's_warnings are the program's own codes. estimated_change_at_a_relaxed_volume_eV comes from the pressures and the bulk modulus, and isn't included in any value.", "lab_check": "This missed its check. In 16 scored cases in glasses of metals alone, the main method's mean barrier was on average 48% from the measured activation energy of diffusion (Hahn et al., 1987; Dörner and Mehrer, 1991; Sharma et al., 1994; Faupel et al., 2003; Rigoni et al., 2024), and too low in all, where our mark was 20%. So these single hops' barriers and rates shouldn't be taken for those of long-range diffusion. Changes between guests in one glass were off by a mean of 0.18 eV, or 65% of their measured size, and 8 of the 8 over 0.3 eV had the right sign. Ag's mean barrier in CuZr was 32% over a doubtful measurement that we had set aside beforehand. No solution energy was checked.", "known_errors": "Sites differ, so in nitrides and carbides a case's mean solution energy has a standard error of about 0.24 eV (34% of its typical size), and its mean barrier one of 0.23 eV (18%). In other hosts those are 0.16 eV (26%) and 0.18 eV (16%). A missed path leaves a barrier too high, and a missed site leaves a solution energy too high and usually its barrier too low. A settling of the glass that no run exposed counts as binding, and leaves a solution energy too low. The later rounds of the search lowered the first round's top by over 0.1 eV in 161 of 791 voids. In 5% of hops the motion across the top is chiefly the host's, so the barrier of the guest's own step may differ. In 15 cases, a search twice as hard from another seed moved 90 solution energies by a mean of 0.24 eV (31% of their mean size): 22 down and 14 up by over 0.1 eV, and at worst by 2.0. It moved 88 barriers by a mean of 0.29 eV (22% of their mean size): 22 down and 24 up by over 0.1 eV, and at worst by 2.5. It moved those 15 cases' mean barriers by a mean of 0.16 eV (12% of their mean size). Going from the one k-point to the mesh moved 1309 barriers of voids and vacancies by a mean of 0.05 eV (5% of their mean size), and a 3×3×3 mesh then moved 16 voids' barriers by a mean of 0.02 eV (1% of their mean size). VASP's r²SCAN, on the same structures, differed from 23 barriers by a mean of 0.005 eV (0.5% of their mean size). The test of a top's order left 13 voids' barriers unchanged, 12 of them in metallic glasses. Three more, in trial cells of nitrides, gave no comparison, as the repeat found a lower start. No larger cell was tried.", "the_host": {"cells": "3 periodic cells with no surface, chosen from four or five for a low energy and no strong Bragg peak, though so small a cell can be partly ordered or demixed. Learned potentials quenched them from the melt (NEP89, under 1 GPa, at about 1, 2 and 6 K/ps). The learned PET-MAD-S 1.6 annealed each briefly and kept whichever of 580 or more local disturbances, swaps of unlike atoms among them, lowered it, and r²SCAN relaxed it to about zero stress. Such a glass can still settle further, and a deposited film can be more porous, less pure or crystalline.", "atoms_in_a_cell": {"Nb": 40, "Ni": 60}, "in_r²SCAN_without_spin": {"density_g_cm3": 8.9, "one_cell's_rough_bulk_modulus_GPa": 210, "states_at_the_Fermi_level_per_eV_and_atom": 0.9, "mean_Bader_charges_e": {"Nb": 0.94, "Ni": -0.62}}}, "over_the_voids": {"solution_energy_eV": {"count": 6, "mean": {"r²SCAN": 1.26, "PBEsol": 1.14, "RPBE": 1.04}, "r²SCAN's_range": [-0.67], "r²SCAN's_standard_error": 0.5, "methods'_agreement_beyond_0.05_eV": {"on_each_member's_sign": {"agree": 6, "disagree": 0}, "on_each_pair's_order": {"agree": 12, "disagree": 1, "too_close_to_tell": 2}}}, "barrier_eV": {"count": 6, "mean": {"r²SCAN": 1.78, "PBEsol": 1.9, "RPBE": 1.76}, "r²SCAN's_range": [0.72, 2.7], "r²SCAN's_standard_error": 0.33, "methods'_agreement_beyond_0.05_eV": {"on_each_member's_sign": {"agree": 6, "disagree": 0}, "on_each_pair's_order": {"agree": 14, "disagree": 1}}}, "top_over_the_element_eV": {"count": 6, "mean": {"r²SCAN": 3.04, "PBEsol": 3.04, "RPBE": 2.8}, "r²SCAN's_range": [2.02], "r²SCAN's_standard_error": 0.28, "methods'_agreement_beyond_0.05_eV": {"on_each_member's_sign": {"agree": 6, "disagree": 0}, "on_each_pair's_order": {"agree": 14, "disagree": 0, "too_close_to_tell": 1}}}}, "voids": [{"cell": 1, "took_the_site_of_a_host_atom": "Nb", "solution_energy_eV": {"r²SCAN": 0.95}, "barrier_eV": {"r²SCAN": 2.42, "PBEsol": 2.44, "RPBE": 2.28}, "top_over_the_element_eV": {"r²SCAN": 3.37, "PBEsol": 3.35, "RPBE": 3.19}, "end_over_start_eV": {"r²SCAN": 1.06, "PBEsol": 1.07, "RPBE": 0.95}, "log10_of_the_hop's_rate_per_s": {"100 °C": {"r²SCAN": -19.8, "PBEsol": -20.1, "RPBE": -17.9, "spread": 2.2}, "400 °C": {"r²SCAN": -5.0, "PBEsol": -5.1, "RPBE": -3.9, "spread": 1.2}}, "in_r²SCAN": {"start's_distance_from_the_void_Å": 1.8, "at_the_start": {"neighbours": {"Nb": {"count": 9, "shortest_Å": 2.89, "mean_Å": 3.26}, "Ni": {"count": 7, "shortest_Å": 2.59, "mean_Å": 2.86}}, "charge_e": 1.44, "volume_Å³": 13.8, "moment_μB": 0.0, "atoms_near": "Ni 0.30 -1.86 1.78; Ni -1.59 -0.38 -2.05; Ni -2.60 0.57 0.21; Ni 2.13 -1.77 0.04; Nb 0.52 0.79 -2.73; Ni 0.87 2.69 -0.66; Ni 1.70 1.97 1.48; Nb -0.12 0.99 2.86; Nb -0.56 -2.90 -0.89; Nb 2.86 0.95 -0.70; Nb -1.82 2.34 -1.33; Nb -2.09 -1.49 2.01; Nb 2.42 -0.57 2.17; Nb -0.77 3.10 1.26; Ni 2.52 -1.02 -2.15"}, "host_atoms_displaced_over_1_Å_at_the_start": {"Nb": 1, "Ni": 3}, "rise_in_the_cell's_pressure_on_insertion_GPa": 4.16, "estimated_change_at_a_relaxed_volume_eV": {"solution_energy": -0.34, "barrier": -0.16}, "at_the_top": {"neighbours": {"Nb": {"count": 7, "shortest_Å": 2.89, "mean_Å": 3.12}, "Ni": {"count": 6, "shortest_Å": 2.48, "mean_Å": 2.69}}, "charge_e": 1.32, "volume_Å³": 13.7, "moment_μB": 0.0, "atoms_near": "Ni 0.15 -2.20 -1.14; Ni 0.51 0.98 -2.24; Ni -1.82 -0.06 1.96; Ni 2.38 1.12 0.70; Ni 1.58 -1.30 1.90; Nb 0.40 1.22 2.59; Nb -1.01 -2.41 1.31; Nb 0.76 2.82 -0.48; Ni -2.31 -1.66 -0.91; Nb -2.90 0.70 -0.27; Nb 2.89 -0.70 -0.86; Nb -1.06 -0.76 -2.98"}, "moving_most_across_the_top": "the guest", "at_the_end": {"neighbours": {"Nb": {"count": 9, "shortest_Å": 2.82, "mean_Å": 3.29}, "Ni": {"count": 8, "shortest_Å": 2.53, "mean_Å": 3.03}}, "charge_e": 1.42, "volume_Å³": 14.4, "moment_μB": 0.0}, "jump_Å": 3.48, "neighbours_left_behind": 9, "other_atoms_that_moved_over_1_Å": ["Ni 3.8", "Ni 3.3", "Nb 3.2"], "band": [[0.0, 0.0], [0.3, 0.93], [0.4, 2.17], [0.5, 1.96], [1.5, 1.7], [2.0, 2.06], [2.7, 2.45], [3.3, 1.59], [3.5, 1.36], [3.6, 1.28], [3.5, 1.05]], "other_bands'_tops_eV": ["2.70 (unfinished)", "3.31 (unfinished)"], "moved_with_spin": false, "rise_in_the_cell's_pressure_from_start_to_top_GPa": 0.86}}, {"cell": 1, "took_the_site_of_a_host_atom": "Ni", "solution_energy_eV": {"r²SCAN": 1.02, "PBEsol": 1.02, "RPBE": 0.92}, "barrier_eV": {"r²SCAN": 1.36, "PBEsol": 1.39, "RPBE": 1.35}, "top_over_the_element_eV": {"r²SCAN": 2.37, "PBEsol": 2.41, "RPBE": 2.27}, "end_over_start_eV": {"r²SCAN": 0.95, "PBEsol": 0.89}, "log10_of_the_hop's_rate_per_s": {"100 °C": {"r²SCAN": -5.4, "PBEsol": -5.9, "RPBE": -5.4, "spread": 0.5}, "400 °C": {"r²SCAN": 3.0, "PBEsol": 2.7, "RPBE": 3.0, "spread": 0.3}}, "in_r²SCAN": {"start's_distance_from_the_void_Å": 1.0, "at_the_start": {"neighbours": {"Nb": {"count": 8, "shortest_Å": 3.08, "mean_Å": 3.4}, "Ni": {"count": 10, "shortest_Å": 2.48, "mean_Å": 2.89}}, "charge_e": 1.53, "volume_Å³": 13.5, "moment_μB": 0.0, "atoms_near": "Ni 1.00 -0.34 -2.24; Ni -0.70 -1.39 2.02; Ni -2.45 -0.34 0.78; Ni 2.61 -0.55 0.49; Ni 0.04 2.85 0.39; Ni -1.48 -0.42 -2.45; Ni -0.64 -2.94 -0.04; Ni 1.50 0.21 2.62; Nb -0.95 2.32 -1.79; Nb -1.19 1.49 2.50; Nb 2.16 1.85 -1.48; Ni -2.34 2.19 0.52; Nb 1.41 -2.27 1.94; Nb 1.77 -2.64 -1.03; Nb 2.44 2.16 1.35; Ni -0.31 -2.53 -2.46"}, "host_atoms_displaced_over_1_Å_at_the_start": {"Nb": 1, "Ni": 1}, "rise_in_the_cell's_pressure_on_insertion_GPa": 4.41, "estimated_change_at_a_relaxed_volume_eV": {"solution_energy": -0.39, "barrier": -0.05}, "at_the_top": {"neighbours": {"Nb": {"count": 9, "shortest_Å": 3.03, "mean_Å": 3.49}, "Ni": {"count": 9, "shortest_Å": 2.33, "mean_Å": 2.81}}, "charge_e": 1.44, "volume_Å³": 13.3, "moment_μB": 0.0, "atoms_near": "Ni 1.52 -0.25 -1.74; Ni 0.41 0.14 2.34; Ni -1.94 0.00 1.44; Ni -1.25 -0.40 -2.28; Ni -0.16 -2.89 0.47; Ni 2.74 -0.28 1.18; Nb -0.69 2.62 -1.37; Ni 0.14 -2.41 -1.92; Ni 0.35 3.09 0.77; Nb -3.04 1.00 -0.77; Nb 2.28 -2.39 -0.33; Nb -2.55 -2.05 -0.58; Ni -2.01 2.45 1.00; Nb 2.47 2.05 -0.91; Nb 1.34 -2.06 2.57"}, "moving_most_across_the_top": "Ni, 2.4 Å from the guest", "at_the_end": {"neighbours": {"Nb": {"count": 8, "shortest_Å": 2.73, "mean_Å": 3.29}, "Ni": {"count": 9, "shortest_Å": 2.49, "mean_Å": 2.91}}, "charge_e": 1.42, "volume_Å³": 13.7, "moment_μB": 0.0}, "jump_Å": 2.39, "neighbours_left_behind": 7, "other_atoms_that_moved_over_1_Å": ["Ni 2.9", "Ni 2.8", "Nb 1.9", "Ni 1.8", "Ni 1.7", "Nb 1.3", "Ni 1.2", "Nb 1.2", "Ni 1.0"], "band": [[0.0, 0.0], [0.4, 0.49], [0.7, 1.33], [0.7, 0.71], [0.9, 0.92], [1.4, 1.06], [1.8, 1.05], [2.1, 1.18], [2.3, 1.18], [2.3, 1.14], [2.4, 0.92]], "band's_warnings": ["neb_end_point"], "other_bands'_tops_eV": ["2.08 (unfinished)", "2.12 (unfinished)"], "moved_with_spin": false, "rise_in_the_cell's_pressure_from_start_to_top_GPa": 0.25}}, {"cell": 2, "barrier_eV": {"PBEsol": 1.34, "RPBE": 1.19}, "end_over_start_eV": {"PBEsol": 1.14, "RPBE": 0.97}, "log10_of_the_hop's_rate_per_s": {"100 °C": {"r²SCAN": -2.8, "PBEsol": -5.3, "RPBE": -3.2, "spread": 2.5}, "400 °C": {"r²SCAN": 4.4, "PBEsol": 3.1, "RPBE": 4.2, "spread": 1.3}}, "in_r²SCAN": {"start's_distance_from_the_void_Å": 1.2, "at_the_start": {"neighbours": {"Nb": {"count": 6, "shortest_Å": 2.86, "mean_Å": 3.01}, "Ni": {"count": 8, "shortest_Å": 2.51, "mean_Å": 2.87}}, "charge_e": 1.35, "volume_Å³": 13.8, "moment_μB": 0.0, "atoms_near": "Ni -1.88 -0.85 -1.42; Ni 2.55 -0.11 -0.75; Ni -2.01 -1.35 1.31; Ni 1.99 -1.77 0.92; Nb -2.33 1.61 0.39; Nb 1.29 2.53 -0.50; Nb 2.14 0.45 1.95; Ni -0.11 2.42 1.68; Nb -0.21 -2.94 0.13; Ni -1.29 1.49 -2.23; Ni -1.32 0.57 2.76; Ni 1.40 -2.37 -1.56; Nb 0.12 -0.47 -3.14; Nb 0.06 -1.49 2.93"}, "host_atoms_displaced_over_1_Å_at_the_start": {"Nb": 1, "Ni": 2}, "rise_in_the_cell's_pressure_on_insertion_GPa": 4.43, "estimated_change_at_a_relaxed_volume_eV": {"solution_energy": -0.4, "barrier": -0.22}, "at_the_top": {"neighbours": {"Nb": {"count": 8, "shortest_Å": 2.99, "mean_Å": 3.37}, "Ni": {"count": 8, "shortest_Å": 2.46, "mean_Å": 2.92}}, "charge_e": 1.45, "volume_Å³": 14.4, "moment_μB": 0.0}, "moving_most_across_the_top": "the guest", "at_the_end": {"neighbours": {"Nb": {"count": 8, "shortest_Å": 2.99, "mean_Å": 3.33}, "Ni": {"count": 8, "shortest_Å": 2.49, "mean_Å": 2.82}}, "charge_e": 1.51, "volume_Å³": 14.0, "moment_μB": 0.0}, "jump_Å": 2.16, "neighbours_left_behind": 6, "other_atoms_that_moved_over_1_Å": ["Nb 2.0", "Ni 1.4"], "band": [[0.0, 0.0], [0.3, 0.1], [0.6, 0.31], [0.9, 0.69], [1.2, 0.93], [1.6, 1.07], [1.8, 1.01], [2.0, 0.89], [2.2, 0.84]], "other_bands'_tops_eV": ["1.10", "1.28"], "moved_with_spin": false, "rise_in_the_cell's_pressure_from_start_to_top_GPa": 1.1}}, {"cell": 2, "took_the_site_of_a_host_atom": "Nb", "solution_energy_eV": {"r²SCAN": 2.54, "PBEsol": 2.32, "RPBE": 2.11}, "barrier_eV": {"r²SCAN": 0.72, "PBEsol": 0.84, "RPBE": 0.68}, "top_over_the_element_eV": {"r²SCAN": 3.26, "PBEsol": 3.17, "RPBE": 2.79}, "end_over_start_eV": {"r²SCAN": -1.32, "PBEsol": -1.25, "RPBE": -1.18}, "log10_of_the_hop's_rate_per_s": {"100 °C": {"r²SCAN": 3.2, "PBEsol": 1.5, "RPBE": 3.7, "spread": 2.2}, "400 °C": {"r²SCAN": 7.8, "PBEsol": 6.8, "RPBE": 8.1, "spread": 1.3}}, "in_r²SCAN": {"start's_distance_from_the_void_Å": 1.5, "at_the_start": {"neighbours": {"Nb": {"count": 7, "shortest_Å": 2.82, "mean_Å": 3.27}, "Ni": {"count": 10, "shortest_Å": 2.56, "mean_Å": 2.99}}, "charge_e": 1.43, "volume_Å³": 13.9, "moment_μB": 0.0, "atoms_near": "Ni 0.89 2.19 0.97; Ni -1.86 1.19 -1.40; Ni 1.48 -2.25 0.38; Ni -1.21 -2.47 -0.38; Nb -1.76 -1.14 1.89; Ni 0.57 -0.89 2.63; Nb 0.68 2.37 -1.57; Nb 0.84 -1.81 -2.23; Ni -1.73 -1.01 -2.34; Ni -2.99 -0.72 -0.33; Nb 3.05 0.90 -0.65; Ni -1.27 3.03 0.03; Ni -0.39 0.66 -3.31; Nb -1.40 1.95 2.47; Nb 2.99 -0.47 1.74; Ni 1.99 0.35 -2.91"}, "host_atoms_displaced_over_1_Å_at_the_start": {"Nb": 1, "Ni": 1}, "rise_in_the_cell's_pressure_on_insertion_GPa": 4.26, "estimated_change_at_a_relaxed_volume_eV": {"solution_energy": -0.37, "barrier": -0.14}, "at_the_top": {"neighbours": {"Nb": {"count": 6, "shortest_Å": 2.94, "mean_Å": 3.23}, "Ni": {"count": 11, "shortest_Å": 2.58, "mean_Å": 2.95}}, "charge_e": 1.47, "volume_Å³": 13.7, "moment_μB": 0.0, "atoms_near": "Ni 1.45 -1.83 1.09; Ni -1.87 -1.82 0.21; Ni 0.23 2.15 1.68; Ni -2.10 1.77 -0.49; Ni 2.73 -0.73 -0.49; Ni 1.51 0.90 -2.28; Nb -2.01 -0.07 2.15; Ni 0.35 -0.28 2.96; Nb -0.15 -1.17 -2.76; Ni -2.37 -0.38 -1.85; Ni -0.87 1.32 -2.65; Nb 2.64 1.61 -0.03; Nb 0.21 2.99 -0.81; Ni 0.08 -3.22 -0.42; Ni -3.55 -0.06 0.22; Nb 2.75 0.11 2.30"}, "moving_most_across_the_top": "Nb, 3.0 Å from the guest", "at_the_end": {"neighbours": {"Nb": {"count": 5, "shortest_Å": 2.9, "mean_Å": 3.25}, "Ni": {"count": 11, "shortest_Å": 2.58, "mean_Å": 2.83}}, "charge_e": 1.51, "volume_Å³": 13.3, "moment_μB": 0.0}, "jump_Å": 2.65, "neighbours_left_behind": 8, "other_atoms_that_moved_over_1_Å": ["Nb 2.6", "Ni 2.4", "Nb 2.3", "Ni 1.8", "Ni 1.7"], "band": [[0.0, 0.0], [0.4, 0.37], [1.0, 0.73], [1.3, 0.35], [1.4, -0.19], [1.9, 0.17], [2.2, 0.05], [2.5, -0.53], [2.7, -0.67], [2.7, -0.9], [2.6, -1.12]], "other_bands'_tops_eV": ["1.39"], "moved_with_spin": false, "rise_in_the_cell's_pressure_from_start_to_top_GPa": 0.76}}, {"cell": 3, "took_the_site_of_a_host_atom": "Nb", "solution_energy_eV": {"r²SCAN": -0.67, "PBEsol": -0.77, "RPBE": -0.81}, "barrier_eV": {"r²SCAN": 2.7, "PBEsol": 2.78, "RPBE": 2.58}, "top_over_the_element_eV": {"r²SCAN": 2.02, "PBEsol": 2.01, "RPBE": 1.77}, "end_over_start_eV": {"r²SCAN": 2.28, "PBEsol": 2.37, "RPBE": 2.16}, "log10_of_the_hop's_rate_per_s": {"100 °C": {"r²SCAN": -23.5, "PBEsol": -24.7, "RPBE": -21.9, "spread": 2.8}, "400 °C": {"r²SCAN": -7.0, "PBEsol": -7.7, "RPBE": -6.1, "spread": 1.6}}, "in_r²SCAN": {"start's_distance_from_the_void_Å": 2.0, "at_the_start": {"neighbours": {"Nb": {"count": 7, "shortest_Å": 3.14, "mean_Å": 3.42}, "Ni": {"count": 11, "shortest_Å": 2.6, "mean_Å": 2.97}}, "charge_e": 1.61, "volume_Å³": 14.0, "moment_μB": 0.0}, "host_atoms_displaced_over_1_Å_at_the_start": {"Nb": 1, "Ni": 3}, "rise_in_the_cell's_pressure_on_insertion_GPa": 4.0, "estimated_change_at_a_relaxed_volume_eV": {"solution_energy": -0.33, "barrier": -0.14}, "at_the_top": {"neighbours": {"Nb": {"count": 7, "shortest_Å": 3.03, "mean_Å": 3.34}, "Ni": {"count": 9, "shortest_Å": 2.37, "mean_Å": 2.92}}, "charge_e": 1.5, "volume_Å³": 14.0, "moment_μB": 0.0, "atoms_near": "Ni -0.98 -1.98 0.86; Ni 1.58 1.52 -1.44; Ni -0.49 0.33 -2.61; Ni 2.72 -0.28 -0.04; Ni -1.07 1.86 1.75; Nb -0.50 2.93 -0.61; Ni -2.82 -0.30 -1.21; Nb 1.76 -1.83 1.76; Nb -1.24 -2.27 -1.83; Nb 1.40 2.43 1.57; Ni -2.92 -0.60 1.38; Ni 1.82 0.35 2.83; Ni 0.88 -3.28 -0.14; Nb -0.73 -0.83 3.26; Nb -3.01 1.68 0.45"}, "moving_most_across_the_top": "Ni, 2.8 Å from the guest", "at_the_end": {"neighbours": {"Nb": {"count": 7, "shortest_Å": 2.93, "mean_Å": 3.27}, "Ni": {"count": 10, "shortest_Å": 2.4, "mean_Å": 3.04}}, "charge_e": 1.49, "volume_Å³": 14.3, "moment_μB": 0.0}, "jump_Å": 3.19, "neighbours_left_behind": 12, "other_atoms_that_moved_over_1_Å": ["Ni 2.2", "Ni 2.2", "Ni 1.8", "Ni 1.6", "Ni 1.6", "Nb 1.4"], "band": [[0.0, 0.0], [0.1, 0.17], [0.8, 0.85], [1.3, 1.73], [1.6, 1.94], [1.4, 0.95], [1.4, 0.33], [1.6, 1.83], [2.2, 2.43], [2.8, 2.72], [3.2, 2.24]], "other_bands'_tops_eV": ["3.29 (unfinished)", "3.80 (unfinished)"], "moved_with_spin": false, "rise_in_the_cell's_pressure_from_start_to_top_GPa": 0.8}}, {"cell": 3, "took_the_site_of_a_host_atom": "Ni", "solution_energy_eV": {"r²SCAN": 1.06, "PBEsol": 0.84, "RPBE": 0.8}, "barrier_eV": {"r²SCAN": 2.33, "PBEsol": 2.59, "RPBE": 2.49}, "top_over_the_element_eV": {"r²SCAN": 3.39, "PBEsol": 3.43, "RPBE": 3.29}, "end_over_start_eV": {"r²SCAN": 1.36, "PBEsol": 1.67, "RPBE": 1.65}, "log10_of_the_hop's_rate_per_s": {"100 °C": {"r²SCAN": -18.5, "PBEsol": -22.1, "RPBE": -20.7, "spread": 3.6}, "400 °C": {"r²SCAN": -4.3, "PBEsol": -6.3, "RPBE": -5.5, "spread": 2.0}}, "in_r²SCAN": {"start's_distance_from_the_void_Å": 1.2, "at_the_start": {"neighbours": {"Nb": {"count": 7, "shortest_Å": 2.77, "mean_Å": 2.99}, "Ni": {"count": 9, "shortest_Å": 2.82, "mean_Å": 3.04}}, "charge_e": 1.32, "volume_Å³": 14.1, "moment_μB": 0.0}, "host_atoms_displaced_over_1_Å_at_the_start": {"Ni": 2}, "rise_in_the_cell's_pressure_on_insertion_GPa": 3.77, "estimated_change_at_a_relaxed_volume_eV": {"solution_energy": -0.29, "barrier": -0.27}, "at_the_top": {"neighbours": {"Nb": {"count": 10, "shortest_Å": 2.73, "mean_Å": 3.36}, "Ni": {"count": 6, "shortest_Å": 2.53, "mean_Å": 2.87}}, "charge_e": 1.32, "volume_Å³": 14.8, "moment_μB": 0.0, "atoms_near": "Ni 0.88 -0.76 2.24; Ni 2.30 -0.15 -1.34; Nb 0.40 2.02 -1.79; Ni -1.41 -0.15 2.49; Nb -0.75 -2.57 1.13; Ni 2.04 -2.01 0.65; Nb -2.82 0.97 -0.03; Ni 0.59 -0.50 -2.92; Nb 0.71 2.48 1.88; Ni -2.81 -1.26 0.91; Nb -1.38 -2.12 -2.11; Nb 1.27 -2.64 -1.52; Nb -1.81 0.53 -2.99"}, "moving_most_across_the_top": "Ni, 5.5 Å from the guest", "at_the_end": {"neighbours": {"Nb": {"count": 11, "shortest_Å": 2.76, "mean_Å": 3.44}, "Ni": {"count": 8, "shortest_Å": 2.46, "mean_Å": 3.06}}, "charge_e": 1.47, "volume_Å³": 14.7, "moment_μB": 0.0}, "jump_Å": 2.29, "neighbours_left_behind": 6, "other_atoms_that_moved_over_1_Å": ["Ni 2.5", "Nb 2.5", "Nb 1.7", "Ni 1.1", "Ni 1.1", "Ni 1.1"], "band": [[0.0, 0.0], [0.1, 0.06], [0.2, 0.14], [0.4, 0.37], [0.6, 0.87], [0.9, 1.5], [1.2, 1.99], [1.5, 2.18], [1.9, 2.07], [2.1, 1.54], [2.3, 1.27]], "other_bands'_tops_eV": ["2.47", "3.76 (unfinished)", "3.77 (unfinished)"], "moved_with_spin": false, "rise_in_the_cell's_pressure_from_start_to_top_GPa": 1.46}}], "run_times": ["a search for paths on the learned potential PET-MAD-S 1.6 (101 atoms): 2,233 s on 16 vCPUs (Intel Xeon).", "r²SCAN relaxations and elastic bands in our DFT code, for a guest in a void, 7 runs (101 atoms): 46 to 86 s each on one H100.", "searches for saddles and their ends with a learned potential, and not DFT, 6 runs (101 atoms): 2 to 64 s each on one shared H100.", "searches for lower electronic states, and single points in r²SCAN, PBEsol and RPBE, in our DFT code, 6 runs (101 atoms): 112 to 139 s each on one H100.", "r²SCAN relaxation of an element's crystal in our DFT code (2 atoms): 22 s on 8 vCPUs (AMD EPYC).", "PBEsol relaxation of an element's crystal in our DFT code (2 atoms): 14 s on 8 vCPUs (AMD EPYC).", "RPBE relaxation of an element's crystal in our DFT code (2 atoms): 13 s on 8 vCPUs (AMD EPYC).", "searches for lower electronic states, and single points in r²SCAN, PBEsol and RPBE, in our DFT code, 3 runs (100 atoms): 40 to 52 s each on one H200."]}